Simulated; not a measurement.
{"formula": "CaZnSnF6", "space_group": "P312", "property": "piezoelectric response", "method": {"name": "r²SCAN, from the Berry phases and stresses of strained cells, the Born charges and the vibrations at Γ, at 0 K", "program": "dft", "known_error": "In our tests of r²SCAN on three crystals like wurtzite, d₃₃ was 2 to 20% from the measured one, and a soft crystal's coefficients, or those whose electrons' and atoms' parts largely cancel, can be much further off."}, "notes": ["The values leave out spin–orbit coupling.", "The remaining notes are on the crystal's structure and ground state.", "The gap of a halide in r²SCAN is typically 25 to 35% too narrow, by our tests."], "values": {"largest_longitudinal_e_C_per_m2": null, "largest_longitudinal_d_pC_per_N": null, "largest_shear_d_pC_per_N": null, "size_of_hydrostatic_d_pC_per_N": null, "largest_longitudinal_g_mV_m_per_N": null, "largest_thickness_coupling_k2_percent": null, "largest_shear_thickness_coupling_k2_percent": null, "largest_clamped_film_e31f_C_per_m2": null, "largest_harvesting_figure_GPa": null, "e_C_per_m2": null, "d_pC_per_N": null}, "structure": {"cell": {"a": 5.631, "c": 5.004}, "sites": [["Ca", "1a", 0, 0, 0], ["Zn", "1c", "1/3", "2/3", 0], ["Sn", "1f", "2/3", "1/3", 0.5], ["F", "6l", 0.0322, 0.3606, 0.2238]], "relaxed_in": "r²SCAN", "starting_structure": "a calculated one from the Alexandria database"}, "ground_state": {"method": "r²SCAN", "program": "dft", "energy_above_hull_meV_per_atom": 111, "magnetic_order": "none"}, "notes_on_the_results": {"notes": ["No reliable coefficients were found. A vibration at Γ is imaginary, at 49i cm⁻¹, so in r²SCAN the crystal would distort, unless zero-point motion or heat holds it. The response to a strain is given only at a minimum. That vibration's kinetic energy is 78% F and 12% Ca. Moving the atoms along the vibration at 49i cm⁻¹ would lower the space group to P3."]}, "run_times": {"this_property": ["r²SCAN DFPT Γ-point phonons, permittivity and Born charges with their ground state (9 atoms, 80 k-points, further k-points of its own for the field's response): 24 s on 16 vCPUs (Intel Xeon)."]}}